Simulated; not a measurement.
{"formula": "Mg5Pd2", "space_group": "P6_3/mmc", "property": "relaxed structure and formation energy", "method": {"name": "r²SCAN", "program": "dft", "known_error": "On alloys and other crystals with few anions or none in our tests, it missed measured formation enthalpies by 0.05 eV per atom and volumes by 1.5% on average. Its competing phases and elements may have used one too. Put on one zero, their energies agreed within 0.13 meV per atom in nine of ten, but about one magnetic run in fifty ended in another state."}, "notes": ["A learned potential took the relaxation's first steps, and DFT finished it. No distortion of lower symmetry was looked for, except any that an order of spins or orbitals brings, so the crystal may be unstable against one.", "The hull is built from a list of measured and predicted phases of these elements, in the same method. Most of those were relaxed by a learned potential and then loosely by DFT, which in a few left the potential's cell as it was.", "In our tests the cohesive energies of 22 transition metals missed by 0.4 eV per atom on average, and a compound carries its elements' errors in proportion.", "The states at the Fermi level are averaged over about 0.1 eV.", "A label such as Mg1 counts that element's sites, in the structure's order."], "values": {"formation_energy_eV_per_atom": -0.468, "energy_above_hull_meV_per_atom": 0, "cohesive_energy_eV_per_atom": 2.86, "band_gap_eV": 0.0, "states_at_fermi_level_per_eV_per_atom": 0.38, "unenhanced_sommerfeld_coefficient_mJ_per_K2_per_mol_of_atoms": 0.89, "density_g_per_cm3": 4.2, "volume_Å3_per_atom": 18.88, "magnetic_order": "none", "dimensions_of_bonding": 3, "is_polar": false, "nearest_neighbours_Å": {"Mg–Pd": 2.6}, "neighbours": {"Mg1": "6 Pd at 2.74 Å and 6 Mg at 2.94 Å [icosahedron]", "Mg2": "3 Pd (2 at 2.76 and 1 at 3.11 Å, the nearest two 167° apart) and 10 Mg (4 at 3.14, 4 at 3.24 and 2 at 3.29 Å)", "Mg3": "4 Pd (1 at 2.60, 1 at 2.75 and 2 at 2.96 Å) and 8 Mg at 2.94 to 3.24 Å", "Pd1": "9 Mg (6 at 2.60 and 3 at 3.11 Å)", "Pd2": "10 Mg at 2.74 to 2.96 Å and 2 Pd at 3.19 Å [icosahedron]"}, "lowest_mixture_of_other_formulas": [{"formula": "Mg2Pd", "space_group": "Fd-3m", "share_of_atoms": 0.607, "formation_energy_eV_per_atom": -0.528, "structure_is_from": "the Materials Project"}, {"formula": "Mg26Pd7", "space_group": "Fm-3", "share_of_atoms": 0.393, "formation_energy_eV_per_atom": -0.366, "structure_is_by_analogy": true}], "energy_above_that_mixture_meV_per_atom": -4}, "measured": ["Measured at an unlisted temperature: a = 8.671 Å and c = 8.164 Å (Hlukhyy and Pöttgen, Intermetallics 12, 533, 2004; COD 1535344). The relaxed volume is 0.6% smaller. In the measured cell, the relaxed fractional coordinates put every atom within 0.01 Å of its measured place.", "The measured enthalpy of formation is −0.485 ± 0.015 eV per atom, at 298 K, by solution calorimetry in liquid aluminium, taken here to be of the form with space group P6_3/mmc (Dębski et al., Materials, 2021).", "A measured enthalpy of formation is usually for about 298 K, and from the elements in their standard states. It includes zero-point motion and the heat that the compound and its elements take up from 0 K, which a calculated formation energy leaves out.", "Measured: formation enthalpy -328 kJ/mol (Mg5Pd2 intermetallic, 298 K, solution calorimetry in liquid Al).", "Measured: volume 18.99 Å³/atom (diffraction)."], "structure": {"cell": {"a": 8.667, "c": 8.125}, "sites": [["Mg", "2a", 0, 0, 0], ["Mg", "6h", 0.5403, 0.0806, 0.25], ["Mg", "12k", 0.1931, 0.3862, 0.0627], ["Pd", "2c", "1/3", "2/3", 0.25], ["Pd", "6h", 0.8772, 0.7544, 0.25]], "relaxed_in": "r²SCAN", "before_relaxation": {"source": "a measured one from the Crystallography Open Database", "space_group": "P6_3/mmc", "cell": {"a": 8.671, "c": 8.164}, "sites": [["Mg", "2a", 0, 0, 0], ["Mg", "6h", 0.5407, 0.0814, 0.25], ["Mg", "12k", 0.1936, 0.3872, 0.0626], ["Pd", "2c", "1/3", "2/3", 0.25], ["Pd", "6h", 0.877, 0.754, 0.25]]}}, "notes_on_the_results": {"notes": ["The formation energy is relative to hcp Mg and fcc Pd (ferromagnetic in r²SCAN, unlike the real metal; the moments lower it by about 10 meV per atom).", "Learned potentials relaxed some other structures of this formula and put them higher, and DFT didn't calculate them, so one may still be lower. Of those with another symmetry than this one, the nearest is in space group C2/c, and is estimated to lie about 20 meV per atom higher.", "The relaxed crystal is itself among the listed phases, one from the Materials Project, and the Materials Project or the COD lists a sample in its space group.", "No lower state came from starting with parallel or opposed spins."]}, "run_times": {"relaxation_and_ground_state": ["r²SCAN single point, 13 runs (28 atoms): from 14 s (80 k-points, light settings) to 3.8 min (80 k-points, spin-polarised, light settings) on 4 vCPUs, summing to 14 min.", "r²SCAN single point (56 atoms, 48 k-points, spin-polarised, light settings): 18 s on 16 vCPUs (AMD EPYC).", "r²SCAN relaxation (28 atoms, 5×5×5 k-mesh, 5 steps): 84 s on 4 vCPUs (Intel Xeon Platinum 8259CL).", "r²SCAN relaxation (28 atoms, 6×6×6 k-mesh, 5 steps): 4 s on one H100 GPU.", "r²SCAN single point with band energies (28 atoms, 5×5×5 k-mesh, bands at 58 k-points): 37 s on 4 vCPUs (AMD EPYC 9R45).", "Together these used 69 vCPU-minutes and 4 s of an H100."]}}